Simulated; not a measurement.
{"formula": "NaLa(CO3)2", "space_group": "Pmc2_1", "property": "phonon spectrum", "method": {"name": "harmonic phonons by finite displacements in r²SCAN", "program": "The DFT code for the forces and phonopy 4.13 for the interpolation, with our own scripts for the force constants and sums", "known_error": "In our tests of r²SCAN on insulators without moments, the highest optical frequency at Γ, without any longitudinal shift, was typically 1.3% from the measured one (91 crystals) and the entropy at 298 K 1.2% (62), with nine in ten within about 6 and 4%, but one soft polar mode was 30% too low."}, "notes": ["The force constants are from frozen waves at 8 distinct wavevectors, on a superlattice that is at least 10 Å across.", "The LO–TO splitting is from Born charges and ε∞ found by perturbation theory with r²SCAN.", "The optical frequencies at Γ are without the shift of the longitudinal modes.", "The sums over the modes are given whether or not the crystal survives to each temperature, and leave out anharmonicity and thermal expansion.", "An instability between the calculated wavevectors could be missed, as could a weak one to a uniform strain.", "The Debye temperature is that of a Debye spectrum with the same mean frequency, and can lie far from the usual one, which rests on the sound waves.", "The dispersion's lines are in the reciprocal axes of the conventional cell, and run from Γ up to the wave that doubles the primitive cell. A point with * is interpolated, which is least sure for the lowest branches, and can make a real mode imaginary. At ζ = 0 the longitudinal modes have their shift for that direction.", "Wavevectors q are in the reciprocal axes of the conventional cell.", "The remaining notes are on the crystal's structure and ground state.", "The gap in r²SCAN is typically 20 to 30% too narrow, by our tests."], "values": {"has_imaginary_modes": false, "highest_frequency_cm-1": 1560, "optical_frequencies_at_gamma_cm-1": [97, 105, 114, 114, 117, 128, 145, 147, 147, 149, 164, 166, 174, 182, 186, 187, 195, 199, 210, 212, 214, 220, 223, 234, 241, 246, 251, 251, 254, 261, 261, 279, 321, 658, 659, 680, 685, 716, 719, 740, 741, 844, 858, 863, 872, 1088, 1089, 1098, 1098, 1426, 1429, 1440, 1441, 1445, 1450, 1481, 1505], "highest_longitudinal_frequency_at_gamma_cm-1": 1560, "frequencies_at_zone_boundary_cm-1": {"q = (0, 1/2, 0)": [53, 60, 72, 76, 107, 115, 118, 133, 136, 142, 143, 143, 145, 164, 179, 179, 182, 186, 187, 194, 208, 208, 220, 224, 224, 236, 245, 246, 247, 254, 254, 254, 260, 277, 303, 312, 658, 659, 681, 686, 716, 718, 739, 741, 844, 858, 863, 873, 1089, 1089, 1098, 1100, 1417, 1434, 1437, 1446, 1450, 1485, 1537, 1538], "q = (1/2, 0, 0)": [59, 72, 83, 102, 110, 110, 123, 132, 134, 135, 141, 159, 165, 179, 184, 188, 189, 192, 194, 197, 208, 212, 222, 223, 230, 244, 247, 249, 250, 255, 259, 260, 269, 271, 295, 311, 662, 663, 680, 685, 724, 731, 738, 740, 844, 856, 862, 871, 1084, 1086, 1094, 1095, 1420, 1433, 1437, 1449, 1461, 1481, 1530, 1544], "q = (0, 0, 1/2)": [63, 63, 67, 67, 106, 106, 123, 123, 135, 135, 145, 145, 155, 155, 174, 174, 186, 186, 192, 192, 194, 194, 217, 217, 223, 223, 242, 242, 245, 245, 257, 257, 279, 279, 324, 324, 658, 658, 683, 683, 717, 717, 741, 741, 853, 853, 870, 870, 1089, 1089, 1098, 1098, 1426, 1426, 1445, 1445, 1467, 1467, 1489, 1489], "q = (1/2, 1/2, 0)": [64, 89, 94, 105, 113, 120, 129, 141, 142, 144, 145, 148, 169, 173, 175, 175, 195, 198, 208, 216, 218, 219, 223, 226, 229, 232, 233, 239, 241, 248, 254, 267, 270, 273, 303, 310, 661, 664, 679, 685, 724, 729, 736, 740, 844, 856, 862, 871, 1084, 1086, 1096, 1096, 1412, 1415, 1433, 1444, 1466, 1475, 1548, 1555], "q = (0, 1/2, 1/2)": [73, 73, 78, 78, 110, 110, 116, 116, 141, 141, 149, 149, 153, 153, 181, 181, 192, 192, 193, 193, 199, 199, 212, 212, 221, 221, 245, 245, 249, 249, 258, 258, 280, 280, 302, 302, 659, 659, 684, 684, 717, 717, 741, 741, 852, 852, 868, 868, 1088, 1088, 1099, 1099, 1423, 1423, 1446, 1446, 1470, 1470, 1518, 1518], "q = (1/2, 0, 1/2)": [77, 77, 91, 91, 110, 110, 129, 129, 139, 139, 155, 155, 176, 176, 177, 177, 184, 184, 196, 196, 212, 212, 218, 218, 236, 236, 245, 245, 250, 250, 269, 269, 270, 270, 300, 300, 663, 663, 682, 682, 727, 727, 739, 739, 851, 851, 867, 867, 1085, 1085, 1095, 1095, 1428, 1428, 1450, 1450, 1489, 1489, 1501, 1501], "q = (1/2, 1/2, 1/2)": [94, 94, 104, 104, 113, 113, 132, 132, 133, 133, 162, 162, 170, 170, 184, 184, 187, 187, 199, 199, 214, 214, 224, 224, 237, 237, 239, 239, 249, 249, 264, 264, 266, 266, 302, 302, 662, 662, 682, 682, 727, 727, 738, 738, 851, 851, 867, 867, 1085, 1085, 1096, 1096, 1416, 1416, 1437, 1437, 1505, 1505, 1513, 1513]}, "dispersion_cm-1": {"(ζ, 0, 0)": {"ζ = 0": [0, 0, 0, 97, 105, 114, 114, 117, 129, 147, 147, 149, 151, 165, 168, 174, 182, 187, 195, 199, 210, 212, 214, 219, 223, 231, 234, 241, 246, 251, 251, 254, 261, 279, 321, 327, 659, 659, 680, 685, 716, 721, 740, 741, 844, 857, 863, 872, 1088, 1089, 1098, 1098, 1429, 1440, 1441, 1445, 1451, 1479, 1505, 1560], "ζ = 1/4*": [42, 44, 81, 100, 107, 108, 114, 127, 135, 137, 149, 150, 171, 171, 176, 178, 186, 192, 193, 201, 202, 203, 218, 225, 232, 233, 234, 243, 250, 252, 254, 260, 268, 272, 314, 314, 660, 661, 680, 685, 723, 724, 739, 739, 844, 857, 862, 872, 1086, 1087, 1096, 1097, 1429, 1435, 1438, 1442, 1460, 1491, 1503, 1556], "ζ = 1/2": [59, 72, 83, 102, 110, 110, 123, 132, 134, 135, 141, 159, 165, 179, 184, 188, 189, 192, 194, 197, 208, 212, 222, 223, 230, 244, 247, 249, 250, 255, 259, 260, 269, 271, 295, 311, 662, 663, 680, 685, 724, 731, 738, 740, 844, 856, 862, 871, 1084, 1086, 1094, 1095, 1420, 1433, 1437, 1449, 1461, 1481, 1530, 1544]}, "(0, ζ, 0)": {"ζ = 0": [0, 0, 0, 97, 105, 114, 115, 117, 128, 145, 147, 148, 149, 165, 166, 182, 185, 186, 195, 199, 208, 210, 212, 218, 220, 234, 239, 241, 246, 251, 251, 261, 261, 279, 310, 331, 658, 659, 681, 685, 716, 719, 741, 743, 844, 858, 863, 874, 1088, 1090, 1098, 1099, 1426, 1429, 1441, 1445, 1451, 1481, 1503, 1558], "ζ = 1/4*": [31, 37, 67, 89, 101, 113, 113, 128, 132, 138, 142, 148, 152, 164, 172, 184, 184, 185, 193, 196, 200, 210, 219, 222, 223, 234, 242, 247, 248, 250, 250, 257, 261, 279, 306, 322, 658, 659, 681, 686, 716, 719, 740, 742, 844, 858, 863, 873, 1088, 1090, 1098, 1099, 1420, 1432, 1439, 1445, 1451, 1483, 1516, 1553], "ζ = 1/2": [53, 60, 72, 76, 107, 115, 118, 133, 136, 142, 143, 143, 145, 164, 179, 179, 182, 186, 187, 194, 208, 208, 220, 224, 224, 236, 245, 246, 247, 254, 254, 254, 260, 277, 303, 312, 658, 659, 681, 686, 716, 718, 739, 741, 844, 858, 863, 873, 1089, 1089, 1098, 1100, 1417, 1434, 1437, 1446, 1450, 1485, 1537, 1538]}, "(0, 0, ζ)": {"ζ = 0": [0, 0, 0, 97, 105, 114, 114, 118, 128, 145, 147, 147, 149, 166, 174, 176, 182, 186, 187, 199, 208, 212, 214, 215, 220, 223, 241, 246, 246, 251, 254, 261, 261, 278, 321, 331, 658, 659, 680, 686, 716, 719, 740, 741, 848, 857, 868, 872, 1089, 1089, 1098, 1098, 1426, 1429, 1440, 1445, 1451, 1480, 1481, 1505], "ζ = 1/4*": [32, 35, 58, 87, 96, 117, 117, 121, 128, 143, 144, 149, 150, 169, 170, 179, 179, 182, 189, 197, 202, 205, 216, 218, 219, 221, 242, 242, 245, 250, 259, 259, 268, 279, 322, 329, 658, 659, 681, 685, 716, 718, 741, 741, 849, 856, 869, 872, 1089, 1089, 1097, 1098, 1426, 1428, 1442, 1446, 1456, 1477, 1482, 1500], "ζ = 1/2": [63, 63, 67, 67, 106, 106, 123, 123, 135, 135, 145, 145, 155, 155, 174, 174, 186, 186, 192, 192, 194, 194, 217, 217, 223, 223, 242, 242, 245, 245, 257, 257, 279, 279, 324, 324, 658, 658, 683, 683, 717, 717, 741, 741, 853, 853, 870, 870, 1089, 1089, 1098, 1098, 1426, 1426, 1445, 1445, 1467, 1467, 1489, 1489]}}, "density_of_states": {"bin_width_cm-1": 100, "percent_of_modes": [6, 27, 24, 3, 0, 0, 7, 7, 7, 0, 7, 0, 0, 0, 10, 3]}, "mean_frequency_cm-1": 532, "mean_frequency_by_element_cm-1": {"Na": 190, "La": 135, "C": 1009, "O": 497}, "debye_temperature_of_the_mean_frequency_K": 1021, "widest_gap_cm-1": 327, "branch_groups": [{"branches": 34, "range_cm-1": [0, 284], "kinetic_energy_percent": {"O": 59, "Na": 17, "La": 17}}, {"branches": 2, "range_cm-1": [293, 331], "kinetic_energy_percent": {"O": 77, "C": 11}}, {"branches": 2, "range_cm-1": [658, 664], "kinetic_energy_percent": {"O": 92}}, {"branches": 2, "range_cm-1": [679, 687], "kinetic_energy_percent": {"O": 93}}, {"branches": 4, "range_cm-1": [716, 743], "kinetic_energy_percent": {"O": 92}}, {"branches": 4, "range_cm-1": [844, 874], "kinetic_energy_percent": {"C": 78, "O": 22}}, {"branches": 4, "range_cm-1": [1084, 1100], "kinetic_energy_percent": {"O": 100}}, {"branches": 8, "range_cm-1": [1412, 1560], "kinetic_energy_percent": {"C": 72, "O": 27}}], "zero_point_energy_meV_per_atom": 99.0, "vibrational_free_energy_meV_per_atom": {"50 K": 99, "100 K": 97, "200 K": 88, "298 K": 71, "600 K": -9, "1000 K": -166}, "vibrational_entropy_J_per_K_mol_atoms": {"50 K": 1.3, "100 K": 5.2, "200 K": 12.9, "298 K": 18.8, "600 K": 31.7, "1000 K": 43.0}, "isochoric_heat_capacity_J_per_K_mol_atoms": {"50 K": 3.1, "100 K": 8.5, "200 K": 13.5, "298 K": 16.1, "600 K": 20.8, "1000 K": 23.1}, "isochoric_specific_heat_at_298_K_J_per_g_K": 0.572, "mean_on_site_force_constant_N_per_m": {"Na": 55, "La": 188, "C": 896, "O": 386}, "rms_displacement_along_one_axis_at_298_K_Å": {"Na": 0.123, "La": 0.076, "C": 0.086, "O": 0.109}, "rms_displacement_along_one_axis_at_0_K_Å": {"Na": 0.067, "La": 0.033, "C": 0.052, "O": 0.064}, "rms_displacement_by_axis_at_298_K_Å": {"Na": {"a": 0.106, "b": 0.141, "c": 0.119}, "La": {"a": 0.077, "b": 0.074, "c": 0.077}, "C": {"a": 0.085, "b": 0.086, "c": 0.088}, "O": {"a": 0.1, "b": 0.102, "c": 0.124}}}, "structure": {"cell": {"a": 5.171, "b": 6.439, "c": 7.188}, "sites": [["Na", "2a", 0, 0.0231, 0], ["La", "2b", 0.5, 0.365, 0.2986], ["C", "2a", 0, 0.4675, 0.969], ["C", "2b", 0.5, 0.0863, 0.7161], ["O", "2a", 0, 0.3557, 0.3866], ["O", "2b", 0.5, 0.2673, 0.6385], ["O", "4c", 0.2174, 0.3788, 0.0049], ["O", "4c", 0.288, 0.0081, 0.2527]], "relaxed_in": "r²SCAN", "starting_structure": "a calculated one from the Materials Project"}, "ground_state": {"method": "r²SCAN", "program": "dft", "energy_above_hull_meV_per_atom": 0, "magnetic_order": "none"}, "notes_on_the_results": {"notes": ["The zone's boundary is listed only where a wave doubles the cell. The softest mode there has 64% of its kinetic energy on La and 31% on O, and moves the atoms mostly along a."]}, "run_times": {"this_property": ["r²SCAN single point, 37 runs (20 atoms, 64 k-points): 21 to 31 s each on 4 vCPUs (AMD EPYC), summing to 16 min.", "r²SCAN single point, 114 runs (40 atoms, 32 k-points): 11 to 20 s each on 16 vCPUs (AMD EPYC), summing to 31 min.", "r²SCAN DFPT permittivity and Born charges with their ground state (20 atoms, 48 k-points, further k-points of its own for the field's response): 9 s on 16 vCPUs (AMD EPYC).", "phonopy, phonon spectrum and thermal properties from given force constants (20 atoms): 4 s on 4 vCPUs (AMD EPYC).", "phonopy, phonon density of states from given force constants (20 atoms): 3 s on 4 vCPUs (AMD EPYC).", "phonopy, phonon dispersion from given force constants (20 atoms): 3 s on 4 vCPUs (AMD EPYC).", "Together these used 9.5 vCPU-hours."]}}